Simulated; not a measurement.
{"reaction": "Ti(NMe2)4(PH3) → Ti(NMe2)4 + PH3", "what": "Loss of PH3 from tetrakis(dimethylamido)(phosphine)titanium as a neutral molecule, in the gas", "ligands": {"NMe2": "dimethylamido", "PH3": "phosphine"}, "about": "Each species is calculated as one uncharged molecule in vacuum, in its lowest form found, whatever its form in a real solid, liquid or vapour. Molecules are chosen to fill series, and some have never been made.", "series": ["Loss of PH3 from M(NMe2)4(PH3) as a neutral molecule, in the gas", "Loss of L from Ti(NMe2)4L as a neutral molecule, in the gas", "Loss of PH3 from Ti(PH3)Z4 as a neutral molecule, in the gas"], "method": {"program": "The DFT code, in Gaussian basis sets, with all electrons and scalar relativity (X2C).", "structures": "Shapes, conformers and spins were searched with the learned potential OrbMol-v2. The lowest few of each spin were then relaxed in PBE0-D3(BJ), which also gave the harmonic vibrations. That used x2c-TZVPPall on C and H, and the energies' basis on other atoms.", "energies": "Single points on those structures, each with a search for lower electronic states, in x2c-TZVPPall (quadruple zeta from K on) with added diffuse functions, and with no counterpoise correction. Open shells are unrestricted, and so is a singlet where that lowers it. Each species has the spin that is lowest in ωB97M-V, which is the main method. ωB97M(2) is a double hybrid.", "CCSD(T)": "On restricted Hartree–Fock orbitals, in x2c-TZVPPall, plus MP2's change on going to x2c-QZVPPall with added diffuse functions. Hf to Hg instead have cc-pwCVTZ-PP and cc-pwCVQZ-PP, with core potentials. The valence is correlated, with any shells just under it, and the rest is frozen. It isn't extrapolated to a complete basis.", "thermal_terms": "An ideal gas at 1 bar, of rigid rotors with PBE0-D3(BJ)'s unscaled harmonic vibrations. The entropy of modes under about 100 cm⁻¹ is damped by Grimme's formula. Only one conformer counts, so entropies and free energies of floppy molecules are rough. All the methods share these terms, and the spin–orbit shift.", "charges_and_bond_orders": "Intrinsic charges and spin populations come from the DFT code's own form of intrinsic atomic orbitals, and bond orders are Wiberg–Mayer indices in similar orbitals.", "spin_orbit_coupling": "Only degenerate radicals' first-order lowering is counted, from their PBE0 orbitals, or for a free atom from the DFT code's built-in PBE atom."}, "check_against_measurements": "This reaction counts as unchecked, as the check had too few cases like it. On 25 measured binding enthalpies of neutral ligands (mostly CO on transition metals, and amines and ethers on group 13), ωB97M-V is off by a mean of 13 kJ/mol (12%), and misses the marks that were set beforehand.", "check_of_the_search": "Of 139 random reactions that were searched again, with 2.5 times the effort and other random starts, 0 of 263 species and 2 of 32 saddles came out over 4 kJ/mol lower. The largest fall in a barrier was 41 kJ/mol (13%). The reaction enthalpies moved by a mean of 0.1 kJ/mol (0.04%). That leaves out 1 whose repeat hadn't ended.", "products_less_reactants": {"enthalpy_at_298_K_kJ_per_mol": {"ωB97M-V": 11.5, "PBE0-D3(BJ)": 12.7, "r²SCAN-D4": 9.4, "ωB97M(2)": 10.4, "CCSD(T)": 11.7}, "agreement": "The 5 values agree on its sign. They span 3 kJ/mol, or 28% of ωB97M-V's.", "its_parts_kJ_per_mol": {"ωB97M-V electronic energy": 17.1, "spin–orbit shift": 0.0, "PBE0-D3(BJ) zero-point energy": -4.8, "heating to 298 K": -0.8}, "PBE0-D3(BJ)_entropy_at_298_K_J_per_mol_K": 123, "ωB97M-V_Gibbs_energy_at_1_bar_kJ_per_mol": {"298 K": -25, "500 K": -52, "700 K": -77}, "D3(BJ)_dispersion's_part_of_PBE0's_value_kJ_per_mol": 18.3}, "the_broken_bond_in_PBE0-D3(BJ)": {"ligand": "PH3", "binds": "not bonded to the centre", "distances_Å": {"Ti–P": 3.994}, "bond_order": 0.0, "ligand's_intrinsic_charge_e": 0.0, "ligand's_Bader_charge_e": 0.0, "electronic_energy_to_part_the_unrelaxed_fragments_kJ_per_mol": 22, "their_relaxation_afterwards_kJ_per_mol": {"the rest": -3, "the ligand": 0}}, "ceilings_on_the_rate": {"method": "A rough ceiling, as no path was searched: the equilibrium constant, times the rate at which the two products would rejoin if every collision of hard spheres 5 Å across did so, and at most kT/h. A barrier to rejoining, a change of spin or the need to line up makes the real rate lower, perhaps by powers of ten. It's the forward rate alone, in the high-pressure limit, so a small molecule at a reactor's pressure can be far slower, and a surface far faster. The rates aren't checked against measurements, and an error of 10 kJ/mol changes one 8-fold at 300 °C. The methods share their entropies, whose error can be tenfold too, and isn't in the spread.", "200 °C": "In every method it's at the cap that kT/h sets, 10^13.0 per s, so the energies don't limit it.", "300 °C": "In every method it's at the cap that kT/h sets, 10^13.1 per s, so the energies don't limit it.", "400 °C": "In every method it's at the cap that kT/h sets, 10^13.1 per s, so the energies don't limit it."}, "species": [{"species": "Ti(NMe2)4(PH3)", "name": "tetrakis(dimethylamido)(phosphine)titanium", "formula": "C8H27N4PTi", "spin": "singlet", "starts_relaxed": {"by the learned potential": 48, "by DFT, until clearly higher": 3}, "in_PBE0-D3(BJ)": {"bonds_to_the_centre": [{"ligand": "NMe2", "count": 2, "distances_Å": {"Ti–N": 1.916}, "bond_order": 0.91, "relaxed_force_constant_N_per_m": 278, "ligand's_intrinsic_charge_e": -0.36}, {"ligand": "NMe2", "count": 1, "distances_Å": {"Ti–N": 1.888}, "bond_order": 1.0, "relaxed_force_constant_N_per_m": 311, "ligand's_intrinsic_charge_e": -0.3}, {"ligand": "NMe2", "count": 1, "distances_Å": {"Ti–N": 1.901}, "bond_order": 0.98, "relaxed_force_constant_N_per_m": 311, "ligand's_intrinsic_charge_e": -0.32}, {"ligand": "PH3", "count": 1, "binds": "not bonded to the centre", "distances_Å": {"Ti–P": 3.994}, "bond_order": 0.0, "ligand's_intrinsic_charge_e": 0.0}], "angles_degrees": {"N–Ti–N": [106, 107, 108, 110, 111, 115]}, "centre's_charge_e": {"intrinsic": 1.32, "Bader": 2.12}, "dipole_moment_D": 0.22, "highest_filled_level_eV": -5.76, "orbital_gap_eV": 5.33, "zero_point_energy_kJ_per_mol": 923.1, "entropy_at_298_K_J_per_mol_K": 694, "strongest_harmonic_infrared_bands_[cm⁻¹,km/mol]": [[594, 188], [992, 504], [2960, 386], [2966, 520], [2994, 320]], "atoms_Å": "Ti 0.000 0.000 0.000; C 0.165 2.074 2.047; N 0.670 0.802 1.606; C 1.684 0.289 2.484; H -0.217 2.018 3.078; H 0.937 2.859 2.033; H -0.663 2.409 1.417; H 2.045 -0.681 2.140; H 2.552 0.964 2.547; H 1.302 0.161 3.508; C 2.038 -1.919 -0.387; N 0.619 -1.774 -0.186; C -0.084 -3.027 -0.172; H 2.504 -2.520 0.408; H 2.266 -2.408 -1.345; H 2.539 -0.944 -0.391; H -1.150 -2.861 -0.018; H 0.044 -3.570 -1.120; H 0.282 -3.685 0.629; C 0.781 0.428 -2.861; N 0.342 0.983 -1.608; C 0.040 2.386 -1.718; H 0.016 0.541 -3.643; H 1.690 0.926 -3.231; H 0.999 -0.636 -2.759; H 0.909 2.970 -2.055; H -0.771 2.568 -2.439; H -0.276 2.799 -0.758; C -2.531 -0.322 1.438; N -1.892 -0.066 0.171; C -2.846 0.113 -0.891; H -1.788 -0.427 2.230; H -3.128 -1.245 1.410; H -3.212 0.495 1.719; H -2.337 0.321 -1.833; H -3.533 0.946 -0.682; H -3.466 -0.785 -1.032; P 3.532 1.826 -0.381; H 4.650 2.702 -0.311; H 3.186 2.250 -1.688; H 2.659 2.746 0.249"}}, {"species": "Ti(NMe2)4", "name": "tetrakis(dimethylamido)titanium (TDMAT)", "formula": "C8H24N4Ti", "spin": "singlet", "starts_relaxed": {"by the learned potential": 32, "by DFT, until clearly higher": 1}, "in_PBE0-D3(BJ)": {"bonds_to_the_centre": [{"ligand": "NMe2", "count": 4, "distances_Å": {"Ti–N": 1.903}, "bond_order": 0.95, "relaxed_force_constant_N_per_m": 297, "ligand's_intrinsic_charge_e": -0.33}], "angles_degrees": {"N–Ti–N": [109, 110]}, "centre's_charge_e": {"intrinsic": 1.33, "Bader": 2.12}, "dipole_moment_D": 0.01, "highest_filled_level_eV": -5.78, "orbital_gap_eV": 5.34, "zero_point_energy_kJ_per_mol": 855.4, "entropy_at_298_K_J_per_mol_K": 607, "strongest_harmonic_infrared_bands_[cm⁻¹,km/mol]": [[601, 274], [993, 619], [1292, 217], [2964, 1028], [2997, 401]], "atoms_Å": "Ti 0.000 0.000 0.000; C -1.361 -0.550 -2.479; N -1.520 -0.034 -1.143; C -2.874 0.354 -0.856; H -2.006 -1.423 -2.659; H -1.615 0.203 -3.240; H -0.328 -0.861 -2.655; H -3.223 1.143 -1.538; H -2.958 0.728 0.165; H -3.569 -0.493 -0.962; C 0.162 -2.879 -0.083; N 0.926 -1.658 -0.118; C 2.335 -1.890 -0.283; H 0.453 -3.517 0.764; H -0.906 -2.666 0.014; H 0.300 -3.472 -0.999; H 2.879 -0.946 -0.318; H 2.549 -2.435 -1.215; H 2.746 -2.490 0.542; C 1.137 2.187 -1.745; N 1.159 1.412 -0.535; C 2.191 1.835 0.377; H 0.338 1.847 -2.404; H 2.087 2.108 -2.294; H 0.972 3.255 -1.540; H 2.161 1.245 1.298; H 3.194 1.717 -0.060; H 2.080 2.893 0.657; C -0.596 -0.659 2.886; N -0.565 0.277 1.796; C -0.994 1.596 2.184; H -0.255 -1.642 2.559; H 0.053 -0.338 3.715; H -1.610 -0.770 3.296; H -0.932 2.290 1.341; H -2.036 1.597 2.539; H -0.374 2.004 2.996"}}, {"species": "PH3", "name": "phosphine", "formula": "H3P", "smiles": "P", "spin": "singlet"}], "notes_on_the_results": {"remarks": ["In the lowest form found, PH3 is only loosely held, over 1.3 times the sum of the covalent radii from the centre."]}, "run_times": ["search over shapes, conformers and spins, with the learned potential OrbMol-v2, 3 runs (4 to 41 atoms): 8 to 920 s each on 4 vCPUs (AMD EPYC).", "PBE0-D3(BJ) relaxations and vibrations, in the DFT code, 2 runs (37 to 41 atoms): 271 to 1,301 s each on 16 vCPUs (AMD EPYC).", "single points in four functionals, with PBE0's charges and bond orders, in the DFT code, 2 runs (37 to 41 atoms): 185 to 487 s each on 16 vCPUs (AMD EPYC).", "PBE0-D3(BJ) relaxations and vibrations, in the DFT code (4 atoms): 8 s on 4 vCPUs (AMD EPYC).", "single points in four functionals, with PBE0's charges and bond orders, in the DFT code (4 atoms): 8 s on 4 vCPUs (AMD EPYC).", "CCSD(T) in a triple-zeta basis, and MP2 in a quadruple-zeta one, in the DFT code (41 atoms): 128 s on one H200.", "CCSD(T) in a triple-zeta basis, and MP2 in a quadruple-zeta one, in the DFT code (37 atoms): 105 s on one H100.", "CCSD(T) in a triple-zeta basis, and MP2 in a quadruple-zeta one, in the DFT code (4 atoms): 4 s on 4 vCPUs (AMD EPYC).", "PBE0-D3(BJ) single points of the two unrelaxed fragments, in the DFT code (37 atoms): 35 s on 16 vCPUs (Intel Xeon)."]}